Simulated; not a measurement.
{"film": "amorphous Ga–Zn oxide (Ga:Zn = 1:2)", "defect": "one added H", "method": "Plane-wave PAW DFT in VASP 6.6.1, with the potentials In_d, Ga_d_GW, Zn, O and H, at 450 eV, in a periodic amorphous cell of about 72 metal atoms, made self-consistent at the one k-point (¼, ¼, ¼). Each run begins with a rough one in PBEsol, which in a charged cell gives a BRMIX warning, as it starts from neutral atoms. Every run is a single point at a structure that r²SCAN relaxed in our DFT code, in a cell that a learned potential had quenched. A defect's structure is a minimum from a search about one site. It needn't be the lowest there, nor its charge the stable one. The cell has one defect for about 100 O, and a uniform background cancels any charge. Its O are matched to the perfect film's by the least movement, which also names any vacant site, and a distance from the defect is from the nearest of that site and its H. r²SCAN and LAK are meta-GGAs, and HSE06 is a screened hybrid. A quadrupole coupling, as NMR sees it, is C_Q = eQV_zz/h, where V_zz is the largest principal value in size of the electric field gradient at the nucleus, with the atoms at rest and no spin. η is that tensor's asymmetry, from 0 to 1, and near 1 the sign of C_Q means little. Q is 2.85783 for ²H, −25.58 for ¹⁷O, 772 for ¹¹⁵In, 107 for ⁷¹Ga and 122 for ⁶⁷Zn, in mb (Pyykkö, Mol. Phys. 116, 1328, 2018), the last good to 8%. The cores are frozen, so their polarisation is left out. The atoms described are any H, any hydroxyl's O, the nearest metal to any H on metal and, where electrons are trapped, the nearby metal or pair of metals whose spheres gain most s electrons in r²SCAN. Beside an H, those must also match the metals that hold the electrons in our DFT code. If that leaves no O or no metal, the most changed one is added, which is that within 4 Å whose 1s level the defect moves most, up or down. In, Ga and Zn count as bonded to O within 2.65, 2.35 and 2.5 Å, and to H within 2.45, 2.2 and 2.25, and H to O within 1.3.", "film's_making": "The film is modelled by 7 cubic, periodic and stoichiometric cells of 156 atoms, with no surface and no hydrogen of their own. A learned potential cooled each from a melt, at 30 K/ps from 1,900 to 700 K, at no pressure. Most compositions were cooled more slowly, but those like this one then tend to crystallise. 1 more of this film's cells was dropped for beginning to crystallise. r²SCAN relaxed the cells to zero pressure, though a cube keeps a shear stress of about 1 GPa, and aged them: it put a vacancy (neutral, and +2) or a proton at each O, or a hydride beside each metal atom, relaxed, undid that and relaxed again, and kept any form that was over 0.04 eV lower with no O–O or metal–metal bond. A wider search can still find lower ones. A sputtered or ALD film isn't made so, and its structure may differ.", "known_errors": "Against PySCF's r²SCAN with all electrons in 11 small molecules, the gradients at In, Ga and Zn were on average 10 to 12% too small with the usual potentials, and 2 to 4% with semicore ones, which free the next s and p shells. With either they were about 4% too small at O, and 3% too large at H. In four cells of amorphous InGaZnO₄, semicore potentials raised In's by 10%, Ga's by 9% and Zn's by 4%. No value here is corrected for that. In five defects' cells with the usual potentials, a cutoff of 600 eV or four k-points moved an element's in r²SCAN by under 1% on average. No larger cell was tried, and no second code has repeated a film.", "lab_check": "Against seven measured couplings of Zn, Ga and O in crystalline oxides and hydroxides, r²SCAN's median miss was 20%, which misses our bar of 15%, LAK's 20% and HSE06's 18%. r²SCAN's were 20 to 26% too small at three Ga, 43% at the one Zn, and up to 17% too large at three O. With semicore potentials, which we tried afterwards, its median miss was 18%. We found none at In or H, or in a film.", "series": "Quadrupole couplings: added H atoms in amorphous Ga–Zn oxide (Ga:Zn = 1:2)", "cell": {"name": "cell 5, site 126", "atoms_with_no_defect": "Ga24 Zn48 O84", "side_Å": 12.67, "film's_density_g/cm³": 5.14}, "charge": "−1", "hydrogen_is": "H on metal", "atoms_within_4_Å_of_the_defect_or_described_below,_by_their_numbers_in_this_cell,_xyz_in_Å": "H 156: 0.00 0.00 0.00; Zn 62: -0.77 -0.98 -1.10; Ga 8: 1.53 0.79 0.04; O 108: 2.03 -0.84 1.26; O 126: 1.07 1.63 1.73; O 128: 0.78 2.18 -1.21; Zn 70: 0.81 -0.09 2.54; O 127: -2.26 -1.64 -0.03; O 140: 0.75 -2.34 -1.35; O 107: 2.27 0.07 -1.68; Zn 58: 1.43 -2.54 0.50; O 147: -2.19 1.31 1.63; O 148: -1.13 -0.23 -2.81; Zn 60: -0.63 2.58 1.65; Ga 10: -0.99 2.74 -1.41; O 89: -2.55 1.77 -1.27; Zn 26: -3.18 -0.35 1.11; O 110: -0.05 -3.13 1.60; Ga 20: 1.98 -1.56 -2.47; O 132: 3.22 1.61 0.29; Ga 16: 1.91 1.67 -2.58; Zn 67: -1.53 -3.39 0.36; O 118: -0.54 -0.74 3.65; O 79: -1.29 3.77 0.18", "about_this_form": ["This form came from a search for H on metal, which usually isn't the lowest at this charge: in r²SCAN a hydroxyl beside a metal–metal bond is often lower."], "nuclei": [{"nucleus": "²H of atom 156", "is": "an H on metal", "neighbours_(and_how_many_O_each_metal_has)": "Zn at 1.66 Å (3 O), Ga at 1.72 Å (5 O); nearest O at 2.53 and 2.60 Å", "C_Q_MHz": {"r²SCAN": 0.074, "LAK": 0.076, "HSE06": 0.076}, "η": {"r²SCAN": 0.23, "LAK": 0.22, "HSE06": 0.23}}, {"nucleus": "¹⁷O of atom 132", "is": "the most changed O within 4 Å", "neighbours_(and_how_many_O_each_metal_has)": "Ga at 1.85 Å (5 O), Zn at 1.89 Å (4 O), Ga at 1.90 Å (5 O)", "from_the_defect_Å": 3.61, "in_the_perfect_film": "Ga at 1.84 Å (4 O), Ga at 1.86 Å (5 O), Zn at 1.94 Å (4 O)", "moved_from_there_Å": 0.23, "in_the_perfect_film_in_r²SCAN": {"C_Q_MHz": 4.99, "η": 0.43}, "C_Q_MHz": {"r²SCAN": 3.85, "LAK": 3.54, "HSE06": 4.01}, "η": {"r²SCAN": 0.7, "LAK": 0.75, "HSE06": 0.69}}, {"nucleus": "⁶⁷Zn of atom 62", "is": "the nearest metal to an H on metal", "neighbours": "O at 1.90, 1.95 and 2.06 Å; H at 1.66 Å; nearest metal Zn at 2.92 Å", "from_the_defect_Å": 1.66, "in_the_perfect_film": "O at 1.86, 1.94, 1.97 and 2.11 Å; nearest metal Zn at 2.74 Å", "moved_from_there_Å": 0.75, "in_the_perfect_film_in_r²SCAN": {"C_Q_MHz": 33.6, "η": 0.52}, "C_Q_MHz": {"r²SCAN": -15.9, "LAK": 16.1, "HSE06": 16.5}, "η": {"r²SCAN": 1.0, "LAK": 0.99, "HSE06": 0.98}}], "other_atoms_within_4_Å": {"columns": "the atom (and its neighbours), its distance from the defect in Å, C_Q in MHz in the perfect film in r²SCAN, the same here in r²SCAN, LAK and HSE06, and η here in r²SCAN", "rows": ["Ga 8 (5 O and 1 H, was 5 O) 1.72 -23.6 15.9 16.2 16.2 0.70", "O 108 (GaZn3) 2.53 -2.09 1.94 1.90 1.97 0.26", "O 126 (Ga2Zn2, was GaZn2) 2.61 4.35 0.84 0.83 0.76 0.84", "O 128 (Ga3) 2.61 4.82 5.20 4.81 5.38 0.69", "Zn 70 (3 O, was 4 O) 2.67 35.3 50.7 51.4 51.5 0.49", "O 127 (Zn4) 2.79 1.33 -1.01 -1.09 -0.93 0.54", "O 140 (Ga2Zn2) 2.80 1.80 -2.07 -1.99 -2.16 0.40", "O 107 (Ga3) 2.83 4.24 4.39 4.15 4.53 0.59", "Zn 58 (4 O, was 5 O) 2.96 -15.3 -8.1 -8.3 -8.5 0.95", "O 147 (Zn4) 3.03 4.67 4.47 4.09 4.62 0.11", "O 148 (GaZn2) 3.03 4.81 5.03 4.58 5.22 0.56", "Zn 60 (4 O) 3.13 -14.1 -13.9 -14.0 -14.4 0.75", "Ga 10 (4 O) 3.24 15.2 16.7 16.7 17.4 0.81", "O 89 (GaZn2) 3.36 5.33 5.36 4.94 5.54 0.27", "Zn 26 (4 O) 3.39 -19.3 23.4 23.8 23.8 0.61", "O 110 (Zn4) 3.52 2.61 -1.91 -1.88 -1.94 0.79", "Ga 20 (4 O) 3.53 -7.1 4.8 4.8 5.0 0.61", "Ga 16 (4 O) 3.62 15.3 14.4 14.5 15.0 0.67", "Zn 67 (4 O) 3.74 28.8 32.0 32.5 32.4 0.14", "O 118 (Zn4) 3.76 1.78 1.33 -1.24 1.38 0.92", "O 79 (GaZn3) 3.99 3.40 3.14 2.94 3.24 0.45"]}, "run_times": ["r²SCAN ground state, with core levels and field gradients, in VASP, 2 runs (156 to 157 atoms): 488 to 606 s each on 16 vCPUs (AMD EPYC).", "LAK ground state, with core levels and field gradients, in VASP (157 atoms): 508 s on 16 vCPUs (AMD EPYC).", "HSE06 ground state, with core levels and field gradients, in VASP (157 atoms): 2,635 s on 16 vCPUs (Intel Xeon)."]}